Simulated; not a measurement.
{"formula": "CeNp2Zr3N6", "space_group": "C2/m", "property": "magnetic ground state among collinear orders", "method": {"name": "r²SCAN", "program": "dft", "known_error": "On compounds of Ce, Yb and the actinides in our tests, it told rightly whether a magnet has a net moment or is an antiferromagnet in 29 of 41, and gave moments to 30 of 43 that have no magnetic order."}, "notes": ["The moments are spins alone, and a site's is that within a sphere whose radius is about 0.4 of its atom's shortest bond.", "A label such as N1 counts that element's sites, in the structure's order.", "The values with spin–orbit coupling rest on a further run, with no atom moved and the spins started along c. All the others leave it out. A small change in an actinide's spin doesn't show that the coupling matters little.", "r²SCAN leaves the 4f electron of trivalent Ce at the Fermi level, which can make an insulator a metal. A partly filled 4f shell has several states in r²SCAN, and a calculation can end in one that is up to 0.1 eV per atom above the lowest.", "A partly filled 5f shell has several states in r²SCAN, and a calculation can end in one that is up to 0.1 eV per atom above the lowest, with another gap and another ranking of the magnetic orders. In our tests, r²SCAN's volumes for metals with moments on uranium, plutonium or americium ran from 6% too small to 15% too large.", "The moments on neptunium are the spins alone, without the orbital moment, which opposes the spin and is usually as large or larger. The real moments on neptunium, and their order, may be quite different, and in many such metals they vanish.", "The fillings of the 5f orbitals in these states weren't compared, so some of the difference between them may not be a coupling of the spins.", "DFT can miss strong correlation in the 5f bands of neptunium, so the real states at the Fermi level may be quite different.", "r²SCAN can give a metal moments that are too large, or that the real one lacks, and can choose the wrong order."], "caution": "Some of these results are doubtful; see the notes after them.", "structure": {"cell": {"a": 14.837, "b": 3.349, "c": 6.812, "beta": 105.34}, "sites": [["Ce", "2a", 0, 0, 0], ["Np", "4i", 0.3332, 0, 0.6667], ["Zr", "2c", 0, 0, 0.5], ["Zr", "4i", 0.3337, 0, 0.1671], ["N", "4i", 0.161, 0, 0.5957], ["N", "4i", 0.1736, 0, 0.0686], ["N", "4i", 0.4936, 0, 0.2672]], "relaxed_in": "r²SCAN", "starting_structure": "a calculated one from the Alexandria database"}, "values": {"magnetic_order": "antiferromagnetic", "kind_of_order_is_decided_in_this_method": true, "net_moment_μB_per_formula_unit": 0.0, "site_moments_μB": {"Np": [3.06, -3.06], "N1": [0.08, -0.08], "N2": [0.06, -0.06]}, "with_spin_orbit": {"sizes_of_spin_moments_μB": {"Np": 2.74}}, "without_it_on_the_same_k_points": {"sizes_of_spin_moments_μB": {"Np": 3.05}}, "list_of_orders": [{"order": "the ground state's order (spins opposed in none of the Np–Np pairs at 3.32 Å, 1/3 at 5.77 Å and 2/3 at 5.96 Å)", "energy_meV_per_magnetic_atom": -21}, {"order": "spins opposed in none of the Np–Np pairs at 3.32 Å, none at 5.77 Å and all at 5.96 Å (0.2 μB on Ce)", "energy_meV_per_magnetic_atom": -3.3}, {"order": "parallel spins (0.3 μB on Ce)", "energy_meV_per_magnetic_atom": 0}, {"order": "spins opposed in none of the Np–Np pairs at 3.32 Å, 1/3 at 5.77 Å and 1/3 at 5.96 Å", "energy_meV_per_magnetic_atom": 2.2}]}, "ground_state": {"method": "r²SCAN", "program": "dft", "energy_above_hull_meV_per_atom": 0}, "notes_on_the_results": {"notes": ["By their coarse meshes of k-points, the list's energies can be several meV off.", "Spins are parallel out to 3.35 Å, and opposed in all of the Np–Np pairs at 5.77 Å and in none at 5.79 Å. The spins form (001) layers 2.2 to 4.4 Å apart, two up and two down.", "This is the lowest state found from 13 collinear starts. The list's distances and energies, per Np, are from rougher runs with fewer k-points, on the structure relaxed from parallel spins. With the two compared states relaxed and with the full k-points, this state lies 27 meV per Np below parallel spins. The list leaves out further states, from +10.9 up.", "Spin–orbit coupling takes the ground state's density of states at the Fermi level from 0.41 to 0.54 per eV per atom."]}}